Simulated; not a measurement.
{"material": "amorphous Al₇₈Ca₁₄Sr₈ oxynitride with 37% N", "family": "silicate glasses and oxynitrides", "design": {"base": "Al", "second": "Sr", "second_percent": 8, "third": "Ca", "third_percent": 14, "fourth": null, "fourth_percent": 0, "nitrogen": 37}, "nominal_atomic_percent": {"Al": 35.9, "Ca": 6.44, "N": 19.97, "O": 34.01, "Sr": 3.68}, "method": "One cell of this glass, which learned potentials quenched from the melt and DFT then relaxed. One cell's values scatter about the glass's. Springs kept the hot anions from pairing. So fast a quench leaves more disorder than a real glass has, and the composition may really crystallise or unmix. VASP then calculated the cells in r²SCAN+rVV10 at one k-point, without spin. A cell counts as relaxed if no force is over 0.15 eV/Å. A learned potential proposes how the ions follow a strain or a field, and directions in which it slides are pinned. That can leave one cell's modulus a fifth too high. The moduli are Voigt's averages, an upper bound. Neighbours are counted within 1.32 times the cation's usual distance to its three nearest anions, and their means are over the cations. The mean bond length averages each kind of bond's median. The formation energy is from the elements' crystals and molecules, whose runs had their own cutoff and k-meshes, with no correction. The electrons' responses are plain r²SCAN's. The spectrum is of independent electrons on a finer mesh, with the empty bands raised by HSE06's shift. Tauc's line is fitted where α is 30,000 to 200,000 per cm, and no gap is given where it ends well below the cells' lowest transitions. The index is at 633 nm, from ε∞ in a finite field, with that spectrum's dispersion.", "check_against_measurements": {"summary": "Against measurements on dense films and bulk glasses of oxides and oxynitrides, this method's mean error, and its root-mean-square error in a change, were: density 1% low and 5% (45 cases); Young's modulus 18% low and 21% (29 cases); index 1% high and 3% (34 cases); dielectric constant κ 3% low and 37% (76 cases); Tauc gap 13% low and 23% (31 cases, and 1 with no value). Over amorphous materials of all sorts, they were 1% high and 2% for 50 bond lengths, and 1% high and 13% for 53 coordination numbers. No formation energy or thermal conductivity was compared.", "properties": {"density": {"bar": "met", "least_change_taken_as_resolved": "12%"}, "Young's modulus": {"bar": "missed, with an error in a change of 21% (23% among films), against a bar of 11% and 64% for predicting no change", "least_change_taken_as_resolved": "26%"}, "refractive index": {"bar": "missed, with an error in a change of 4.1% among films, against a bar of 3.5% and 19% for predicting no change", "least_change_taken_as_resolved": "7%"}, "dielectric constant κ": {"bar": "missed, with an error in a change of 37% (45% among films), against a bar of 15% and 90% for predicting no change", "least_change_taken_as_resolved": "45%"}, "Tauc gap": {"bar": "missed, with an error in a change of 23%, against a bar of 9% and 39% for predicting no change", "least_change_taken_as_resolved": "26%"}, "mean bond length": {"bar": "missed, with an error in a change of 2.7% among films, against a bar of 2% and 22% for predicting no change", "least_change_taken_as_resolved": "4%"}, "mean coordination number": {"bar": "missed, with an error in a change of 13% (15% among films), against a bar of 10% and 69% for predicting no change", "least_change_taken_as_resolved": "17%"}}}, "atoms_in_the_cell": {"Al": 36, "Ca": 6, "N": 20, "O": 34, "Sr": 4}, "density_g_per_cm3": 3.258, "youngs_modulus_gpa": 153.534, "mean_coordination": 4.826, "mean_bond_length_angstrom": 2.071, "formation_energy_ev_per_atom": -2.496, "static_dielectric_constant": 9.953, "refractive_index": 1.863, "tauc_gap_ev": 4.209, "bulk_modulus_gpa": 105.437, "shear_modulus_gpa": 61.057, "electronic_dielectric_constant": 3.374, "hse06_gap_between_levels_at_gamma_ev": 3.885, "failures": [], "structure_from_the_learned_potential": {"cubic_cell_side_angstrom": 10.687, "positions_angstrom": {"Al": [[9.226, 6.091, 0.691], [10.459, 2.803, 8.235], [6.786, 1.63, 6.799], [7.892, 3.345, 4.345], [10.11, 10.623, 0.49], [1.444, 7.275, 10.574], [10.572, 8.147, 2.388], [3.986, 0.812, 5.594], [6.195, 6.775, 0.419], [10.611, 9.173, 5.421], [5.66, 8.585, 4.944], [5.679, 3.987, 7.432], [3.544, 5.711, 9.125], [6.256, 3.759, 1.734], [0.171, 0.592, 2.991], [6.608, 7.047, 8.436], [9.942, 4.388, 6.212], [5.366, 1.686, 2.775], [6.885, 5.725, 5.764], [8.924, 8.008, 9.673], [1.573, 2.464, 5.345], [7.283, 6.828, 2.733], [1.932, 1.944, 10.534], [2.234, 5.491, 5.787], [8.654, 0.157, 8.599], [0.433, 4.858, 9.873], [8.117, 9.138, 6.626], [5.313, 9.342, 2.0], [4.678, 3.199, 4.913], [9.628, 1.163, 5.87], [9.773, 6.611, 4.616], [4.056, 8.639, 9.911], [2.252, 9.722, 1.127], [2.555, 1.712, 2.784], [9.101, 2.978, 1.345], [5.494, 9.75, 7.311]], "Ca": [[3.377, 7.927, 7.046], [8.029, 0.087, 3.611], [3.005, 2.925, 7.745], [7.995, 4.214, 9.404], [2.587, 8.857, 4.171], [0.2, 6.997, 7.511]], "N": [[9.203, 6.777, 2.546], [3.95, 1.569, 3.89], [10.233, 0.049, 4.579], [1.498, 8.069, 1.497], [10.443, 6.863, 9.987], [7.779, 6.619, 10.229], [8.463, 4.987, 5.244], [4.974, 7.008, 9.652], [6.234, 5.573, 1.787], [8.001, 1.847, 5.443], [0.023, 2.633, 6.425], [6.181, 3.204, 3.562], [4.429, 9.759, 5.794], [4.041, 9.63, 0.736], [7.02, 10.657, 7.71], [0.406, 5.595, 5.478], [9.116, 9.781, 9.981], [2.821, 3.865, 5.165], [9.96, 4.405, 0.534], [5.011, 2.154, 6.453]], "O": [[6.583, 8.138, 1.614], [0.352, 8.025, 4.069], [6.151, 0.172, 2.367], [9.972, 1.427, 1.487], [2.498, 5.846, 7.602], [2.145, 2.675, 1.392], [1.195, 0.199, 0.037], [4.975, 2.578, 1.294], [5.422, 4.711, 5.748], [5.843, 7.941, 6.98], [6.874, 2.868, 8.105], [7.496, 3.038, 0.664], [1.898, 0.029, 2.588], [4.341, 9.731, 8.59], [4.478, 4.296, 8.683], [4.701, 8.487, 3.414], [2.127, 5.58, 10.287], [3.097, 6.863, 5.095], [10.046, 4.577, 8.152], [1.048, 2.123, 3.687], [2.383, 8.185, 9.379], [9.314, 7.939, 5.828], [7.209, 9.417, 5.116], [3.153, 1.507, 9.408], [1.272, 8.795, 6.506], [8.14, 8.021, 8.067], [2.357, 1.165, 6.265], [10.003, 9.787, 2.068], [9.092, 3.322, 3.056], [6.829, 5.51, 7.6], [9.538, 10.36, 7.042], [6.535, 6.914, 4.43], [1.084, 3.124, 9.392], [9.34, 1.742, 8.962]], "Sr": [[4.351, 5.891, 3.398], [5.412, 1.172, 10.058], [0.624, 4.364, 2.793], [1.799, 10.417, 8.246]]}}, "structure_relaxed_by_dft": {"cubic_cell_side_angstrom": 10.675, "positions_angstrom": {"Al": [[9.201, 6.083, 0.695], [10.45, 2.812, 8.22], [6.788, 1.613, 6.797], [7.879, 3.356, 4.347], [10.094, 10.622, 0.488], [1.434, 7.27, 10.552], [10.559, 8.145, 2.389], [3.985, 0.808, 5.612], [6.171, 6.77, 0.414], [10.588, 9.171, 5.429], [5.662, 8.578, 4.927], [5.674, 3.947, 7.426], [3.551, 5.689, 9.125], [6.234, 3.756, 1.743], [0.187, 0.602, 2.981], [6.634, 7.018, 8.445], [9.928, 4.39, 6.196], [5.361, 1.682, 2.79], [6.874, 5.73, 5.78], [8.921, 7.984, 9.656], [1.579, 2.461, 5.328], [7.26, 6.827, 2.732], [1.918, 1.955, 10.513], [2.233, 5.487, 5.787], [8.664, 0.137, 8.575], [0.423, 4.87, 9.862], [8.087, 9.112, 6.607], [5.306, 9.336, 1.999], [4.668, 3.194, 4.91], [9.626, 1.166, 5.86], [9.753, 6.605, 4.601], [4.043, 8.633, 9.9], [2.243, 9.713, 1.124], [2.567, 1.711, 2.773], [9.086, 2.984, 1.36], [5.494, 9.722, 7.308]], "Ca": [[3.366, 7.915, 7.057], [8.048, 0.07, 3.563], [2.984, 2.943, 7.738], [7.975, 4.199, 9.405], [2.577, 8.854, 4.189], [0.16, 6.989, 7.492]], "N": [[9.181, 6.786, 2.537], [3.946, 1.563, 3.909], [10.244, 0.059, 4.572], [1.489, 8.057, 1.492], [10.422, 6.834, 9.976], [7.753, 6.608, 10.2], [8.454, 5.003, 5.231], [4.959, 6.996, 9.627], [6.217, 5.57, 1.78], [7.998, 1.854, 5.441], [0.034, 2.646, 6.408], [6.168, 3.207, 3.568], [4.436, 9.743, 5.795], [4.031, 9.621, 0.738], [7.031, 10.618, 7.679], [0.408, 5.595, 5.47], [9.14, 9.751, 9.952], [2.822, 3.868, 5.14], [9.938, 4.4, 0.531], [5.011, 2.157, 6.465]], "O": [[6.573, 8.135, 1.6], [0.346, 8.026, 4.068], [6.148, 0.172, 2.381], [9.951, 1.432, 1.493], [2.503, 5.811, 7.6], [2.134, 2.675, 1.386], [1.191, 0.21, 0.041], [4.951, 2.572, 1.31], [5.422, 4.695, 5.754], [5.881, 7.926, 6.964], [6.869, 2.831, 8.123], [7.477, 3.031, 0.678], [1.906, 0.031, 2.581], [4.343, 9.718, 8.583], [4.484, 4.273, 8.692], [4.687, 8.485, 3.411], [2.121, 5.58, 10.264], [3.101, 6.865, 5.113], [10.02, 4.58, 8.138], [1.058, 2.125, 3.674], [2.369, 8.197, 9.371], [9.296, 7.929, 5.807], [7.219, 9.405, 5.07], [3.129, 1.513, 9.378], [1.27, 8.774, 6.506], [8.165, 7.987, 8.045], [2.357, 1.17, 6.27], [9.998, 9.786, 2.069], [9.088, 3.337, 3.066], [6.823, 5.474, 7.611], [9.538, 10.333, 7.014], [6.515, 6.904, 4.426], [1.076, 3.136, 9.383], [9.359, 1.717, 8.938]], "Sr": [[4.342, 5.876, 3.419], [5.389, 1.231, 10.02], [0.657, 4.37, 2.787], [1.749, 10.416, 8.233]]}}, "run_times": ["melt and quench on the learned potential PET-MAD-S 1.6 (with VASP's single points, to correct its pressure), 6 runs (100 to 102 atoms): 6,044 to 10,255 s each on 4 vCPUs (AMD EPYC).", "r²SCAN+rVV10 relaxation in VASP, 6 runs (100 to 102 atoms): 239 to 1,529 s each on 16 vCPUs (AMD EPYC).", "r²SCAN response to a field in VASP, 4 runs (100 to 102 atoms): 1,301 to 1,741 s each on 16 vCPUs (AMD EPYC).", "r²SCAN+rVV10 force constants in VASP, 4 runs (100 to 102 atoms): 409 to 783 s each on 16 vCPUs (AMD EPYC, Intel Xeon).", "r²SCAN+rVV10 elastic constants in VASP, 6 runs (100 to 102 atoms): 560 to 1,495 s each on 16 vCPUs (AMD EPYC, Intel Xeon).", "HSE06 levels in VASP, 4 runs (100 to 102 atoms): 149 to 246 s each on 16 vCPUs (AMD EPYC, Intel Xeon).", "r²SCAN optical spectrum in VASP, 4 runs (100 to 102 atoms): 598 to 1,785 s each on 16 vCPUs (AMD EPYC, Intel Xeon)."]}